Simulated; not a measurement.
{"formula": "PdIn5S8", "space_group": "F-43m", "property": "plasma frequency and Fermi velocity", "method": {"name": "r²SCAN", "program": "The DFT code and BoltzTraP2 26.3.1", "known_error": "In our tests on 28 metals, its plasma frequencies missed the measured ones by 13% in the median and were mostly too high, most of all in the magnets Fe and FeSn, at 1.7 and 2.6 times the measured."}, "notes": ["BoltzTraP2 interpolated the bands from 35 irreducible k-points. The sums over the Fermi surface are at 300 K, without spin–orbit coupling. The plasma frequency is Drude's, unscreened. All electrons are taken to have one mean free path λ, which isn't calculated. Correlations that make electrons heavier are left out.", "These are the figures of the magnetic order that is given, and can change much with that order.", "The remaining notes are on the crystal's structure and ground state.", "r²SCAN can give a metal moments that are too large, or that the real one lacks, and can choose the wrong order."], "structure": {"cell": {"a": 10.802}, "sites": [["Pd", "4a", 0, 0, 0], ["In", "4c", 0.25, 0.25, 0.25], ["In", "16e", 0.6308, 0.6308, 0.6308], ["S", "16e", 0.3839, 0.3839, 0.3839], ["S", "16e", 0.8712, 0.8712, 0.8712]], "relaxed_in": "r²SCAN", "starting_structure": "a calculated one from the Alexandria database"}, "values": {"plasma_frequency_eV": 1.33, "rms_fermi_velocity_1e5_m_per_s": 2.02, "resistivity_times_mean_free_path_1e-16_ohm_m2": 63.6, "spin_polarisation_of_current_percent": -90}, "ground_state": {"method": "r²SCAN", "program": "dft", "energy_above_hull_meV_per_atom": 57, "magnetic_order": "ferromagnetic"}, "notes_on_the_results": {"notes": ["The mean plasma frequency is 0.30 eV for the majority spin and 1.29 eV for the minority spin, which add in squares. In these sums the two spins have 0.00 and 0.37 states per eV and atom. With one relaxation time, the current's spin polarisation is 90%, in favour of the minority spin."]}, "run_times": {"this_property": ["r²SCAN single point with band energies, 3 runs (14 atoms, 8×8×8 k-mesh, spin-polarised): from 16 s (bands at 16 k-points) to 75 s (bands at 320 k-points) on 16 vCPUs (AMD EPYC), summing to 1.9 min.", "BoltzTraP2, band interpolation and Boltzmann transport, 2 runs (14 atoms, 8 bands): 4 s (16 irreducible k-points) and 4 s (35 irreducible k-points) on 4 vCPUs (AMD EPYC).", "Together these used 31 vCPU-minutes."]}}